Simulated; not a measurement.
{"material": "amorphous Hf₄₇Al₂₅Zr₁₆Ta₁₂ oxide", "family": "amorphous high-κ oxides", "design": {"base": "Hf", "second": "Zr", "second_percent": 16, "third": "Al", "third_percent": 25, "fourth": "Ta", "fourth_percent": 12, "nitrogen": 0}, "nominal_atomic_percent": {"Al": 8.52, "Hf": 16.01, "O": 65.93, "Ta": 4.09, "Zr": 5.45}, "method": "One cell of this glass, which learned potentials quenched from the melt and DFT then relaxed. One cell's values scatter about the glass's. Springs kept the hot anions from pairing. So fast a quench leaves more disorder than a real glass has, and the composition may really crystallise or unmix. VASP then calculated the cells in r²SCAN+rVV10 at one k-point, without spin. A cell counts as relaxed if no force is over 0.15 eV/Å. A learned potential proposes how the ions follow a strain or a field, and directions in which it slides are pinned. That can leave one cell's modulus a fifth too high. The moduli are Voigt's averages, an upper bound. Neighbours are counted within 1.32 times the cation's usual distance to its three nearest anions, and their means are over the cations. The mean bond length averages each kind of bond's median. The formation energy is from the elements' crystals and molecules, whose runs had their own cutoff and k-meshes, with no correction. The electrons' responses are plain r²SCAN's. The spectrum is of independent electrons on a finer mesh, with the empty bands raised by HSE06's shift. Tauc's line is fitted where α is 30,000 to 200,000 per cm, and no gap is given where it ends well below the cells' lowest transitions. The index is at 633 nm, from ε∞ in a finite field, with that spectrum's dispersion.", "check_against_measurements": {"summary": "Against measurements on dense films and bulk glasses of oxides and oxynitrides, this method's mean error, and its root-mean-square error in a change, were: density 1% low and 5% (45 cases); Young's modulus 18% low and 21% (29 cases); index 1% high and 3% (34 cases); dielectric constant κ 3% low and 37% (76 cases); Tauc gap 13% low and 23% (31 cases, and 1 with no value). Over amorphous materials of all sorts, they were 1% high and 2% for 50 bond lengths, and 1% high and 13% for 53 coordination numbers. No formation energy or thermal conductivity was compared.", "properties": {"density": {"bar": "met", "least_change_taken_as_resolved": "12%"}, "Young's modulus": {"bar": "missed, with an error in a change of 21% (23% among films), against a bar of 11% and 64% for predicting no change", "least_change_taken_as_resolved": "26%"}, "refractive index": {"bar": "missed, with an error in a change of 4.1% among films, against a bar of 3.5% and 19% for predicting no change", "least_change_taken_as_resolved": "7%"}, "dielectric constant κ": {"bar": "missed, with an error in a change of 37% (45% among films), against a bar of 15% and 90% for predicting no change", "least_change_taken_as_resolved": "57%"}, "Tauc gap": {"bar": "missed, with an error in a change of 23%, against a bar of 9% and 39% for predicting no change", "least_change_taken_as_resolved": "26%"}, "mean bond length": {"bar": "missed, with an error in a change of 2.7% among films, against a bar of 2% and 22% for predicting no change", "least_change_taken_as_resolved": "4%"}, "mean coordination number": {"bar": "missed, with an error in a change of 13% (15% among films), against a bar of 10% and 69% for predicting no change", "least_change_taken_as_resolved": "17%"}}}, "atoms_in_the_cell": {"Al": 8, "Hf": 16, "O": 64, "Ta": 4, "Zr": 5}, "density_g_per_cm3": 7.275, "youngs_modulus_gpa": 124.352, "mean_coordination": 5.697, "mean_bond_length_angstrom": 2.021, "formation_energy_ev_per_atom": -3.491, "static_dielectric_constant": 16.368, "refractive_index": 2.008, "tauc_gap_ev": 5.235, "bulk_modulus_gpa": 86.308, "shear_modulus_gpa": 49.351, "electronic_dielectric_constant": 3.914, "hse06_gap_between_levels_at_gamma_ev": 5.005, "failures": [], "structure_from_the_learned_potential": {"cubic_cell_side_angstrom": 10.694, "positions_angstrom": {"Al": [[2.177, 9.347, 6.343], [2.801, 5.318, 10.318], [1.306, 0.725, 4.51], [10.569, 8.578, 1.399], [9.592, 10.496, 5.773], [6.974, 1.474, 6.326], [0.33, 3.539, 5.505], [10.057, 7.666, 4.45]], "Hf": [[1.587, 6.261, 6.883], [6.557, 4.849, 10.314], [2.244, 7.09, 3.743], [6.905, 1.542, 9.848], [4.458, 10.13, 0.03], [7.497, 9.313, 0.871], [5.096, 6.124, 4.836], [1.404, 3.034, 8.222], [4.499, 6.889, 1.33], [0.564, 4.05, 2.103], [1.728, 8.324, 9.455], [8.105, 6.472, 2.364], [10.273, 5.89, 10.254], [6.955, 9.255, 4.629], [4.795, 4.758, 7.745], [3.64, 2.627, 5.117]], "O": [[3.363, 2.483, 7.485], [10.369, 2.095, 1.717], [3.124, 6.303, 5.495], [7.712, 3.079, 6.33], [10.083, 3.584, 3.929], [10.635, 2.514, 7.003], [4.541, 1.302, 9.662], [2.894, 4.832, 8.628], [2.215, 2.778, 1.397], [0.838, 1.508, 9.533], [10.649, 10.186, 0.677], [0.584, 6.683, 8.627], [1.624, 4.297, 6.492], [5.211, 1.521, 6.032], [5.463, 6.168, 9.259], [3.251, 8.293, 2.268], [10.686, 4.237, 8.981], [5.693, 10.462, 3.658], [2.469, 9.959, 10.469], [6.295, 3.013, 0.523], [5.358, 8.032, 4.549], [1.41, 5.325, 3.254], [6.802, 5.429, 3.894], [3.108, 10.499, 7.29], [1.57, 0.07, 2.874], [9.55, 5.139, 1.423], [0.672, 7.516, 0.28], [4.868, 9.381, 8.817], [1.602, 2.514, 4.717], [8.365, 10.637, 10.142], [6.251, 0.258, 0.55], [8.987, 7.785, 0.945], [7.45, 8.302, 2.826], [2.765, 8.835, 4.78], [3.154, 0.678, 4.746], [6.49, 0.871, 7.968], [0.703, 7.194, 5.436], [7.723, 2.736, 3.416], [9.136, 6.235, 4.051], [0.772, 10.285, 5.853], [4.773, 4.214, 5.827], [4.187, 4.701, 0.544], [2.45, 8.034, 7.541], [5.672, 6.4, 6.876], [8.709, 2.235, 9.221], [5.506, 8.601, 0.879], [9.07, 8.925, 5.082], [8.367, 5.224, 9.449], [1.244, 4.953, 0.338], [10.142, 0.923, 4.406], [9.314, 0.253, 7.466], [9.667, 4.738, 6.239], [4.419, 3.009, 3.341], [3.19, 7.035, 10.455], [3.766, 0.66, 1.573], [0.332, 8.069, 3.016], [6.466, 6.055, 1.235], [7.825, 0.384, 5.301], [6.15, 3.624, 8.641], [8.355, 10.692, 2.229], [0.266, 9.478, 8.79], [4.023, 6.053, 3.074], [6.737, 8.844, 6.729], [7.309, 8.254, 9.539]], "Ta": [[4.456, 0.908, 7.764], [9.973, 0.303, 9.177], [9.061, 1.522, 2.976], [6.075, 8.007, 8.226]], "Zr": [[8.951, 3.783, 7.947], [8.291, 4.294, 4.696], [3.833, 9.975, 3.436], [1.507, 0.768, 1.049], [4.289, 2.748, 1.473]]}}, "structure_relaxed_by_dft": {"cubic_cell_side_angstrom": 10.639, "positions_angstrom": {"Al": [[2.151, 9.265, 6.349], [2.801, 5.294, 10.269], [1.305, 0.672, 4.47], [10.502, 8.558, 1.387], [9.551, 10.436, 5.765], [6.946, 1.465, 6.303], [0.345, 3.505, 5.454], [9.978, 7.621, 4.462]], "Hf": [[1.564, 6.181, 6.865], [6.514, 4.84, 10.256], [2.188, 7.04, 3.739], [6.892, 1.559, 9.802], [4.436, 10.094, 0.057], [7.459, 9.275, 0.869], [5.048, 6.095, 4.783], [1.44, 3.01, 8.185], [4.468, 6.856, 1.344], [0.574, 3.998, 2.095], [1.734, 8.296, 9.402], [8.087, 6.421, 2.341], [10.224, 5.895, 10.217], [6.916, 9.237, 4.564], [4.762, 4.699, 7.683], [3.602, 2.61, 5.098]], "O": [[3.415, 2.516, 7.479], [10.303, 2.077, 1.734], [3.107, 6.259, 5.483], [7.675, 3.076, 6.338], [9.978, 3.507, 3.924], [10.614, 2.49, 6.967], [4.525, 1.328, 9.642], [2.856, 4.823, 8.574], [2.219, 2.762, 1.375], [0.85, 1.518, 9.502], [10.565, 10.142, 0.609], [0.56, 6.685, 8.587], [1.694, 4.22, 6.405], [5.181, 1.483, 6.004], [5.41, 6.13, 9.159], [3.184, 8.228, 2.252], [0.051, 4.242, 8.93], [5.698, 10.476, 3.614], [2.454, 9.93, 10.419], [6.316, 3.019, 0.552], [5.279, 8.029, 4.366], [1.339, 5.253, 3.331], [6.754, 5.435, 3.836], [3.03, 10.481, 7.268], [1.534, 10.637, 2.841], [9.508, 5.098, 1.428], [0.698, 7.5, 0.297], [4.805, 9.373, 8.768], [1.581, 2.47, 4.623], [8.298, 10.565, 10.066], [6.221, 0.278, 0.556], [8.947, 7.722, 0.877], [7.487, 8.275, 2.799], [2.737, 8.761, 4.784], [3.147, 0.654, 4.708], [6.481, 0.86, 7.938], [0.689, 7.167, 5.439], [7.624, 2.76, 3.415], [9.073, 6.186, 4.062], [0.76, 10.195, 5.826], [4.793, 4.182, 5.76], [4.202, 4.667, 0.515], [2.491, 7.937, 7.511], [5.658, 6.363, 6.793], [8.716, 2.23, 9.21], [5.471, 8.58, 0.93], [8.988, 8.867, 5.11], [8.334, 5.201, 9.407], [1.257, 4.957, 0.374], [10.105, 0.888, 4.391], [9.228, 0.273, 7.433], [9.677, 4.722, 6.212], [4.376, 3.0, 3.326], [3.195, 7.009, 10.395], [3.749, 0.646, 1.597], [0.275, 8.012, 3.006], [6.435, 6.061, 1.214], [7.807, 0.43, 5.221], [6.109, 3.58, 8.622], [8.319, 0.023, 2.21], [0.312, 9.461, 8.671], [3.945, 5.977, 3.05], [6.583, 8.853, 6.634], [7.229, 8.203, 9.445]], "Ta": [[4.448, 0.872, 7.747], [9.93, 0.309, 9.146], [8.986, 1.539, 3.019], [5.983, 7.969, 8.146]], "Zr": [[8.96, 3.774, 7.918], [8.213, 4.281, 4.695], [3.852, 9.858, 3.449], [1.5, 0.769, 1.052], [4.319, 2.701, 1.462]]}}, "run_times": ["melt and quench on the learned potential PET-MAD-S 1.6 (with VASP's single points, to correct its pressure), 6 runs (97 to 102 atoms): 4,294 to 6,239 s each on 4 vCPUs (AMD EPYC).", "r²SCAN+rVV10 relaxation in VASP, 6 runs (97 to 102 atoms): 342 to 574 s each on 16 vCPUs (AMD EPYC, Intel Xeon).", "r²SCAN response to a field in VASP, 4 runs (97 to 102 atoms): 851 to 2,291 s each on 16 vCPUs (AMD EPYC, Intel Xeon).", "r²SCAN+rVV10 force constants in VASP, 4 runs (97 to 102 atoms): 632 to 938 s each on 16 vCPUs (AMD EPYC, Intel Xeon).", "r²SCAN+rVV10 elastic constants in VASP, 6 runs (97 to 102 atoms): 761 to 1,141 s each on 16 vCPUs (AMD EPYC, Intel Xeon).", "HSE06 levels in VASP, 4 runs (97 to 102 atoms): 200 to 275 s each on 16 vCPUs (AMD EPYC, Intel Xeon).", "r²SCAN optical spectrum in VASP, 4 runs (97 to 102 atoms): 681 to 778 s each on 16 vCPUs (AMD EPYC)."]}